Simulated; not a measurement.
{"formula": "Rb2ZrF6", "space_group": "P-3m1", "property": "surface energy and band edges", "of": {"face": "(0 1 -1 1)", "termination": "2 F, with F at 1.07 Å beneath it as cut"}, "method": {"name": "r²SCAN on a slab, with HSE06 for the band edges that are marked so", "program": "dft", "known_error": "In our tests on ten faces, ionisation energies were on average 0.4 eV off in HSE06 and 0.8 in r²SCAN, and up to 1.1 and 1.7 too low (MgO), and seven faces' affinities 0.3 and 0.4 eV off on average, and up to 0.9 and 1.2; the surface energy is untested."}, "notes": ["The band edges are the crystal's own, and leave out the face's states in the gap.", "The cut breaks 22.9 Rb–F (2.89 to 3.14 Å) bonds per nm², for the two new faces together.", "The slab is bare and stoichiometric. A learned potential (PET-OMat) chose its cut and starting positions, from which r²SCAN relaxed it, with its middle held. A reconstruction may have been missed.", "The remaining notes are on the crystal's structure and ground state.", "The gap of a halide in r²SCAN is typically 25 to 35% too narrow, by our tests."], "caution": "Some of these results are doubtful; see the notes after them.", "values": {"surface_energy_J_per_m2": 0.19, "ionisation_energy_eV": 9.33, "electron_affinity_eV": 1.71, "ionisation_energy_hse06_eV": 10.44, "electron_affinity_hse06_eV": 1.3, "gap_at_face_eV": 7.39, "filled_surface_states_above_valence_top_eV": 0.23, "tensile_surface_stress_averaged_over_directions_N_per_m": 0.3, "outer_atoms_move_out_from_slab_middle_A": {"F": -0.08}}, "structure": {"cell": {"a": 6.124, "c": 4.766}, "sites": [["Rb", "2d", "1/3", "2/3", 0.3019], ["Zr", "1a", 0, 0, 0], ["F", "6i", 0.1592, 0.8408, 0.7691]], "relaxed_in": "r²SCAN", "starting_structure": "a measured one from the Crystallography Open Database", "slab": {"atoms": 45, "thickness_A": 17.7, "surface_cell": {"a": 6.12, "b": 7.76, "gamma": 113.2}}}, "ground_state": {"method": "r²SCAN", "program": "dft", "energy_above_hull_meV_per_atom": 0, "magnetic_order": "none"}, "notes_on_the_results": {"notes": ["The gap is wider than any in our tests, so the band edges may be off by more than in those."]}, "run_times": {"this_property": ["The learned potential PET-OMat, first guess at the structure, which DFT may not use (9 atoms): 8 s on 4 vCPUs (AMD EPYC).", "The learned potential PET-OMat, screening and relaxations of candidate slabs, 3 runs (at most 128 atoms): from 40 s (1 face) to 5.5 min (12 faces) on 16 vCPUs (AMD EPYC), summing to 7.2 min.", "r²SCAN relaxation in a fixed cell, 6 runs (cell with vacuum): from 9 s (27 atoms, 9 k-points, 5 steps) to 30 s (45 atoms, 9 k-points, 6 steps) on 16 vCPUs, summing to 98 s.", "r²SCAN single point, 8 runs: from 11 s (9 atoms, 112 k-points) to 42 s (27 atoms, 20 k-points, cell with vacuum) on 4 vCPUs (Intel Xeon), summing to 2.7 min.", "r²SCAN single point, 4 runs (cell with vacuum): from 8 s to 30 s (both of those: 45 atoms, 16 k-points) on 16 vCPUs, summing to 83 s.", "r²SCAN single point with band energies, 3 runs (cell with vacuum): from 24 s (45 atoms, 16 k-points, bands at 7 k-points) to 40 s (36 atoms, 20 k-points, bands at 22 k-points) on 16 vCPUs (Intel Xeon), summing to 1.7 min.", "r²SCAN single point with band energies, 2 runs (9 atoms, bands at 1 k-point): 6 s (36 k-points) and 7 s (60 k-points) on 4 vCPUs (Intel Xeon).", "HSE06 single point with band energies (9 atoms, 36 k-points, bands at 1 k-point): 7 s on 16 vCPUs (Intel Xeon).", "HSE06 single point, 3 runs (27 atoms, cell with vacuum): from 13 s to 47 s (both of those: 4 k-points) on 16 vCPUs (Intel Xeon), summing to 84 s.", "Together these used 3.8 vCPU-hours.", "These runs were for 3 cuts of its faces together."]}}